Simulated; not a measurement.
{"formula": "RbAs4O6F", "space_group": "P6/mmm", "property": "band gap", "method": {"name": "HSE06, without phonons or spin–orbit coupling, but for the values that name the coupling", "program": "dft", "known_error": "In our tests on crystals other than halides to which it gave 4 to 6 eV, HSE06 missed 14 measured band gaps by 0.4 eV on average, nearly always too narrow, and 28 edges of absorption by as much, either way."}, "notes": ["HSE06's band edges were sought on its k-mesh, at points where the ground state's bands lie at or near their edges, and where its own levels pointed to a narrower gap. So a place that symmetry doesn't fix is usually taken from those bands, and is only rough.", "Coordinates of k are in the reciprocal axes of the conventional cell."], "values": {"band_gap_eV": 4.66, "gap_type": "indirect", "valence_top_at": "near k = (0.25, 0, 0)", "conduction_bottom_at": "K", "least_direct_gap_eV": 4.83, "least_direct_gap_at": "near k = (0.38, 0.25, 0)", "band_gap_with_spin_orbit_eV": 4.66}, "structure": {"cell": {"a": 5.219, "c": 8.889}, "sites": [["Rb", "1a", 0, 0, 0], ["As", "4h", "1/3", "2/3", 0.302], ["O", "6i", 0.5, 0, 0.1919], ["F", "1b", 0, 0, 0.5]], "relaxed_in": "r²SCAN+rVV10", "starting_structure": "a calculated one from the Open Quantum Materials Database"}, "ground_state": {"method": "r²SCAN+rVV10", "program": "dft", "energy_above_hull_meV_per_atom": 62, "band_gap_eV": 3.71, "magnetic_order": "none"}, "notes_on_the_results": {"notes": ["Spin–orbit coupling doesn't change the gap in r²SCAN on this structure, and so is taken not to change HSE06's."]}, "run_times": {"this_property": ["HSE06 single point with band energies (12 atoms, 48 k-points, bands at 6 k-points): 22 s on 16 vCPUs (Intel Xeon).", "r²SCAN single point, 2 runs (12 atoms): 7 s (75 k-points) and 11 s (245 k-points) on 4 vCPUs (Intel Xeon).", "r²SCAN single point with band energies, 2 runs (12 atoms, 75 k-points): 12 s (bands at 50 k-points) and 12 s (bands at 40 k-points) on 4 vCPUs (Intel Xeon).", "r²SCAN+SOC single point with band energies (12 atoms, 75 k-points, with a search for the band edges over many further k-points): 10 s on 16 vCPUs (Intel Xeon).", "Together these used 11 vCPU-minutes.", "Of these, the runs added for a study of the band edges with spin–orbit coupling (methods run: r²SCAN, r²SCAN+SOC) used 5.5 vCPU-minutes.", "A calculation may also rest on runs that weren't added for it."]}}